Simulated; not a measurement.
{"formula": "ZrCo5Si3", "space_group": "P6_3/m", "property": "magnetic moments under pressure", "method": {"name": "r²SCAN, from cells of slightly less and more volume with the shape and atoms relaxed, at 0 K", "program": "dft", "known_error": "In our tests of r²SCAN on three strongly magnetic metals, the net moment's fall with pressure was within 12% of the measured one in two of them, but three times too small in YFe₂, and in 29 crystals whose d ln m/d ln V was 1 or more, another meta-GGA found no magnetic order in half, and typically differed by a factor of two in the rest."}, "notes": ["The remaining notes are on the crystal's structure and ground state.", "r²SCAN puts the magnetic metals Cr, Fe and Co too low in energy beside many of their compounds, so one that has been made can seem unstable, most of all where that element is among its competing phases.", "r²SCAN can give a metal moments that are too large, or that the real one lacks, and can choose the wrong order."], "caution": "Some of these results are doubtful; see the notes after them.", "structure": {"cell": {"a": 14.408, "c": 3.609}, "sites": [["Zr", "6h", 0.1001, 0.3938, 0.25], ["Co", "6h", 0.0272, 0.127, 0.25], ["Co", "6h", 0.0498, 0.7798, 0.25], ["Co", "6h", 0.2238, 0.6518, 0.25], ["Co", "6h", 0.4152, 0.1495, 0.25], ["Co", "6h", 0.5341, 0.0741, 0.25], ["Si", "6h", 0.0593, 0.6298, 0.25], ["Si", "6h", 0.2517, 0.1346, 0.25], ["Si", "6h", 0.5553, 0.318, 0.25]], "relaxed_in": "r²SCAN", "starting_structure": "a calculated one from the Materials Project"}, "values": {"log_moment_slope_with_log_volume": null, "hydrostatic_bulk_modulus_GPa": 211}, "ground_state": {"method": "r²SCAN", "program": "dft", "energy_above_hull_meV_per_atom": 9, "magnetic_order": "ferromagnetic", "kind_of_order_is_decided_in_this_method": false}, "notes_on_the_results": {"notes": ["With 2% less and more volume (steps of 0.02 in ln V), and the shape and atoms relaxed, in the same magnetic order, the pressure changes by +4.44 and −4.00 GPa, which is a bulk modulus of 211 GPa. Each 1% of volume changes a by 0.35% and c by 0.30%.", "The integral of the spin density's size, which is 0.29 μB per atom, changes by −4.28% when squeezed and by +8.73% when stretched. Those make no single slope, as where the spin state changes. The squeezed side alone gives a d ln m/d ln V of 2.14 and the stretched side 4.36, and neither counts as a result.", "The remaining notes are on the crystal's structure and ground state.", "The magnetic order is undecided, since the lowest states are too close to rank with confidence."]}, "run_times": {"this_property": ["r²SCAN relaxation in a fixed cell, 7 runs (54 atoms, 224 k-points, spin-polarised): from 4.2 min (3 steps) to 8.6 min (4 steps) on 16 vCPUs, summing to 44 min."]}}